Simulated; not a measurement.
{"formula": "RhO2", "space_group": "P4_2/mnm", "property": "surface energy and work function", "of": {"face": "(1 1 0)", "termination": "O, with Rh2O2 at 1.23 Å beneath it as cut"}, "method": {"name": "r²SCAN on a slab", "program": "dft", "known_error": "In our r²SCAN tests on four faces of Fe and Ni, work functions were 0.25 to 1.0 eV too low, and Fe's mean surface energy matched measurement; other magnets' are untested."}, "notes": ["The slab was started in the crystal's magnetic order, and no other was tried at the face.", "The surface stress is rough: in our test on one face of a metal, it went from 0.8 to 1.9 N/m with the mesh and the thickness.", "The moments are sizes, for each element's outermost atoms, however deep those lie. Each is within a sphere whose radius is about 0.4 of its atom's shortest bond, so a change in that bond at the face changes the value by that alone.", "The cut breaks 10.2 Rh–O (1.95 Å) bonds per nm², for the two new faces together.", "The slab is bare and stoichiometric. A learned potential (PET-OMat) chose its cut and starting positions, from which r²SCAN relaxed it. A reconstruction may have been missed, and no other thickness was tried.", "The remaining notes are on the crystal's structure and ground state.", "Without a U, r²SCAN can turn an insulating oxide or halide with moments into a metal.", "r²SCAN can give a metal moments that are too large, or that the real one lacks, and can choose the wrong order."], "caution": "The crystal's structure or ground state is in some doubt; see the notes after the results.", "structure": {"cell": {"a": 4.495, "c": 3.089}, "sites": [["Rh", "2a", 0, 0, 0], ["O", "4f", 0.3063, 0.3063, 0]], "relaxed_in": "r²SCAN", "starting_structure": "a measured one from the Crystallography Open Database", "slab": {"atoms": 24, "thickness_A": 12.7, "surface_cell": {"a": 3.09, "b": 6.36, "gamma": 90.0}}}, "values": {"surface_energy_J_per_m2": 1.48, "work_function_eV": 6.54, "tensile_surface_stress_averaged_over_directions_N_per_m": 1.0, "outer_atoms_move_out_from_slab_middle_A": {"O": 0.01}, "moment_within_spheres_of_topmost_atoms_μB": {"Rh": 0.2}, "their_moment_within_spheres_in_the_crystal_μB": {"Rh": 0.32}}, "ground_state": {"method": "r²SCAN", "program": "dft", "energy_above_hull_meV_per_atom": 0, "magnetic_order": "ferromagnetic", "kind_of_order_is_decided_in_this_method": false}, "notes_on_the_results": {"notes": ["The remaining notes are on the crystal's structure and ground state.", "The magnetic order is undecided, since the lowest states are too close to rank with confidence.", "The ground state leaves out spin–orbit coupling, which is strong on Rh, and can change or remove the moments, and with them the order and any gap."]}, "run_times": {"this_property": ["The learned potential PET-OMat, first guess at the structure, which DFT may not use (6 atoms): 11 s on 4 vCPUs (AMD EPYC).", "The learned potential PET-OMat, screening and relaxations of candidate slabs, 3 runs (at most 96 atoms): from 46 s (1 face) to 2.6 min (13 faces) on 16 vCPUs, summing to 4.7 min.", "r²SCAN relaxation in a fixed cell, 3 runs (spin-polarised, cell with vacuum): from 40 s (24 atoms, 72 k-points, 4 steps) to 62 s (30 atoms, 63 k-points, 5 steps) on 16 vCPUs (AMD EPYC), summing to 2.4 min.", "r²SCAN single point, 6 runs (spin-polarised): from 14 s (6 atoms, 3,510 k-points) to 68 s (30 atoms, 130 k-points, cell with vacuum) on 16 vCPUs (AMD EPYC), summing to 4.1 min.", "Together these used 3.0 vCPU-hours.", "These runs were for 3 cuts of its faces together."]}}